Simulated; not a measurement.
{"material": "amorphous Ti₀.₈Si₀.₂O₂ on monolayer MoS₂", "family": "amorphous insulators on monolayer channels", "design": {"channel": "MoS2", "host": "Ti", "guest": "Si", "share": 0.2, "nitrogen": 0}, "what": "one periodic stack of amorphous Ti₀.₈Si₀.₂O₂ and monolayer MoS₂, with two interfaces", "formula": "Mo12Ti32H8O84S24Si8", "method": "A stack is periodic, with one perfect trigonal prismatic sheet of 12 formula units between the two faces of a film of the insulator. The film was melted and quenched alone by the learned potential PET-MAD, with every mass set to 25 u, and four hydrogens on each face, which extra anions balance (two H₂O in an oxide). Restraints kept it within 21 Å, the anions apart, and each hydrogen on an anion near its face. That potential, with D3's dispersion, laid the sheet on the film and set the stack's height. Then r²SCAN+rVV10 relaxed its atoms for up to about eight steps at Γ, and r²SCAN at one other k-point lined up the sheet and the film's middle by the potentials at their atoms. The insulator's edges are medians over 6 cells of the glass alone, which PET-MAD quenched and r²SCAN relaxed. They are from PBE0 with 1/ε∞ of exact exchange, in one snapshot of PET-MAD's zero-point and 300 K vibrations. The sheet is cut from the 2H crystal, as r²SCAN+rVV10 relaxes that. Its edges are the free sheet's in HSE06, each moved as spin–orbit coupling moves r²SCAN's. The code is our DFT code, but for the crystal, the spin–orbit shifts and the glass's ε∞, which are VASP's.", "check_against_measurements": {"summary": "This method failed its check, against 20 barriers for holes by photoemission on MoS₂ and WS₂ of one or more layers. A change of insulator was 1.31 eV off (root mean square), where 0.5 was allowed and predicting no change gives 1.28. The values were 1.0 eV off, and the worst, one each of TiO₂ and ZnO, 2.5 eV. Three changes of channel on silica were 0.95 eV off, against 0.57. Six conduction edges by internal photoemission were from 0.4 eV too low to 1.4 eV too high. These figures are from before hydrogen was tethered to the anions in the melt. The channel's gap, which the barrier for electrons subtracts, is unchecked, as are the density, the permittivity and the bonds.", "properties": {}}, "caveats": ["The barriers rest on the dipoles of the film's faces, which the potential and the assumed amount of hydrogen set, and the standard errors leave that out. The potential feels no long-range field, and nothing keeps a film unpolarised. So a stack's barriers are for the film's middle, between faces whose own can differ by 2 eV. An insulator that is grown on a sheet may meet it quite differently, and its screening of the sheet's gap isn't included.", "A stack has a gap if r²SCAN gives it over 0.3 eV at its one k-point. The others are averaged in, and the mean is unsound if they are the majority.", "By our own rule, a cell is partly crystallised if its cations' strongest Bragg peak is over half a perfect crystal's. Glassy ones have 0.15 to 0.4 of it, and some lie between.", "The hybrid's gaps of these glasses can miss those of real films by about 2 eV either way. Silica's is 9.9 eV against a measured 8.9 (Afanas'ev and Stesmans, 2000).", "The quick quench leaves defects in some films, such as molecules of water, or silicon with under four anions."], "against_photoemission": "This very pair wasn't compared. In the check's TiO₂ on monolayer MoS₂, the barrier for holes is within 0.1 eV of one group's measured value. In the check's TiO₂ on multilayer MoS₂, the barrier for holes is 2.49 eV above one group's measured value. Those two groups' measurements conflict by about 2.5 eV, once the calculated change with thickness is allowed for. This design may miss by another amount.", "this_stack": {"electron_barrier_ev": 1.068, "hole_barrier_ev": 2.1, "r2scan_gap_at_one_k_point_ev": 1.851}, "mean_of_all_stacks": {"electron_barrier_ev": 0.691, "hole_barrier_ev": 2.478, "percent_with_a_gap": 100.0}, "partly_crystallised": false, "strongest_bragg_peak_of_the_cations": 0.27, "closest_pair_across_without_hydrogen": {"atoms": "S–O", "angstrom": 2.95}, "hydrogens_on_no_anion": 0, "oxygens_with_two_or_more_hydrogens": 0, "silicons_with_under_four_anions": 0, "quench_ps": 14.7, "structure_from_learned_potential": {"lattice_angstrom": [[11.0, 0.0, 0.0], [-5.5, 9.526, 0.0], [0.0, 0.0, 26.199]], "sites_fractional": [["Mo", 0.1806, 0.68, 0.0574], ["S", 0.8481, 0.3463, 0.9984], ["S", 0.848, 0.3474, 0.1172], ["Mo", 0.3478, 0.0126, 0.0579], ["S", 0.0146, 0.6799, 0.998], ["S", 0.0144, 0.6805, 0.1168], ["Mo", 0.1816, 0.1797, 0.058], ["S", 0.8492, 0.8471, 0.9976], ["S", 0.8477, 0.8458, 0.1164], ["Mo", 0.349, 0.5128, 0.057], ["S", 0.0151, 0.1808, 0.9992], ["S", 0.0139, 0.1792, 0.1171], ["Mo", 0.515, 0.846, 0.057], ["S", 0.1807, 0.5125, 0.9983], ["S", 0.1802, 0.5126, 0.1157], ["Mo", 0.5152, 0.3472, 0.058], ["S", 0.1819, 0.0132, 0.9984], ["S", 0.1807, 0.0122, 0.1171], ["Mo", 0.6825, 0.6798, 0.0565], ["S", 0.3483, 0.3455, 0.9983], ["S", 0.3485, 0.3474, 0.1172], ["Mo", 0.8481, 0.0127, 0.0573], ["S", 0.5148, 0.6795, 0.9973], ["S", 0.5177, 0.6807, 0.1155], ["Mo", 0.6822, 0.1804, 0.058], ["S", 0.3471, 0.8457, 0.9983], ["S", 0.3486, 0.8456, 0.1167], ["Mo", 0.8482, 0.5131, 0.0575], ["S", 0.5153, 0.1811, 0.9994], ["S", 0.5149, 0.1802, 0.1173], ["Mo", 0.0145, 0.8462, 0.0573], ["S", 0.6813, 0.512, 0.9981], ["S", 0.6821, 0.5146, 0.1166], ["Mo", 0.0131, 0.3455, 0.0577], ["S", 0.6817, 0.014, 0.998], ["S", 0.6815, 0.0125, 0.1166], ["O", 0.0325, 0.8871, 0.3715], ["O", 0.3619, 0.6113, 0.2123], ["O", 0.7987, 0.7442, 0.6239], ["O", 0.1089, 0.9894, 0.7895], ["Ti", 0.0039, 0.8231, 0.5947], ["O", 0.8414, 0.9852, 0.6843], ["O", 0.6513, 0.3195, 0.7702], ["O", 0.085, 0.65, 0.3575], ["Ti", 0.3713, 0.9708, 0.4923], ["Ti", 0.9173, 0.258, 0.5972], ["Ti", 0.9066, 0.7385, 0.7872], ["O", 0.8702, 0.0841, 0.574], ["Si", 0.1149, 0.3809, 0.6871], ["Ti", 0.9209, 0.5299, 0.3932], ["O", 0.9751, 0.171, 0.3756], ["O", 0.0321, 0.7002, 0.5521], ["O", 0.658, 0.2566, 0.5023], ["O", 0.5842, 0.5938, 0.7095], ["O", 0.398, 0.6502, 0.7729], ["O", 0.2947, 0.165, 0.7073], ["O", 0.8092, 0.8362, 0.3212], ["O", 0.2636, 0.4389, 0.7166], ["O", 0.5618, 0.0228, 0.8126], ["O", 0.871, 0.8397, 0.5425], ["O", 0.246, 0.6768, 0.4295], ["Ti", 0.3931, 0.7585, 0.251], ["Ti", 0.6539, 0.5532, 0.4226], ["O", 0.0084, 0.1078, 0.8918], ["O", 0.5072, 0.9396, 0.4619], ["O", 0.1837, 0.8668, 0.4653], ["O", 0.9577, 0.0595, 0.4839], ["Ti", 0.7284, 0.4151, 0.6388], ["Ti", 0.4382, 0.633, 0.7024], ["O", 0.5271, 0.7353, 0.2928], ["O", 0.9023, 0.8479, 0.8464], ["O", 0.3446, 0.5818, 0.6356], ["Si", 0.4132, 0.9883, 0.8378], ["O", 0.9727, 0.734, 0.2858], ["Si", 0.5875, 0.8479, 0.4637], ["O", 0.3109, 0.8397, 0.5389], ["Ti", 0.4902, 0.0152, 0.372], ["Ti", 0.2968, 0.5467, 0.4518], ["O", 0.4944, 0.0871, 0.3083], ["O", 0.1826, 0.3588, 0.4675], ["Si", 0.8681, 0.0996, 0.7275], ["Ti", 0.8466, 0.3637, 0.488], ["Ti", 0.2731, 0.1581, 0.7762], ["O", 0.757, 0.2393, 0.2415], ["Ti", 0.1909, 0.972, 0.4083], ["O", 0.4546, 0.8269, 0.3695], ["O", 0.4783, 0.0809, 0.7051], ["O", 0.2476, 0.726, 0.7158], ["O", 0.43, 0.3754, 0.7804], ["O", 0.9429, 0.3712, 0.5435], ["Ti", 0.2971, 0.1644, 0.5682], ["O", 0.6952, 0.8925, 0.415], ["O", 0.0331, 0.6774, 0.7677], ["O", 0.5332, 0.9314, 0.2296], ["Ti", 0.5612, 0.258, 0.4465], ["O", 0.7509, 0.1453, 0.7267], ["O", 0.1859, 0.1278, 0.4224], ["O", 0.0698, 0.7859, 0.6514], ["Ti", 0.6576, 0.8348, 0.3481], ["O", 0.3584, 0.4853, 0.8626], ["O", 0.847, 0.5403, 0.6802], ["O", 0.89, 0.3782, 0.3555], ["O", 0.3874, 0.1398, 0.5125], ["O", 0.4997, 0.3846, 0.4344], ["O", 0.3856, 0.1046, 0.8086], ["Ti", 0.4128, 0.5632, 0.3312], ["O", 0.5806, 0.6343, 0.3709], ["Ti", 0.092, 0.6613, 0.2805], ["O", 0.6993, 0.0364, 0.3301], ["O", 0.1699, 0.2372, 0.8071], ["O", 0.6845, 0.8969, 0.5139], ["O", 0.7077, 0.631, 0.4823], ["O", 0.1285, 0.0055, 0.5798], ["O", 0.0939, 0.3366, 0.6259], ["O", 0.8813, 0.2513, 0.4479], ["Ti", 0.7384, 0.7918, 0.6818], ["O", 0.7413, 0.4286, 0.4295], ["Ti", 0.2422, 0.6859, 0.7822], ["O", 0.2308, 0.7724, 0.2389], ["O", 0.8589, 0.7912, 0.7324], ["O", 0.9936, 0.497, 0.2447], ["Ti", 0.3306, 0.5122, 0.5755], ["O", 0.4209, 0.0134, 0.8992], ["Ti", 0.1503, 0.6887, 0.5089], ["O", 0.0496, 0.4837, 0.6891], ["Ti", 0.7004, 0.6468, 0.5557], ["O", 0.8263, 0.6314, 0.3716], ["O", 0.5722, 0.8003, 0.68], ["O", 0.2361, 0.576, 0.5249], ["Si", 0.4307, 0.1807, 0.6775], ["O", 0.2792, 0.8911, 0.3626], ["O", 0.5628, 0.3459, 0.6801], ["O", 0.8716, 0.0487, 0.7856], ["Si", 0.2697, 0.7357, 0.3695], ["O", 0.385, 0.4205, 0.2908], ["O", 0.7373, 0.5844, 0.7974], ["Ti", 0.6051, 0.1413, 0.7573], ["O", 0.3031, 0.3308, 0.5701], ["Ti", 0.0071, 0.0563, 0.8251], ["O", 0.2943, 0.8273, 0.8283], ["O", 0.4035, 0.1523, 0.6175], ["O", 0.0172, 0.236, 0.7167], ["O", 0.7139, 0.4981, 0.5783], ["O", 0.272, 0.6535, 0.3135], ["O", 0.482, 0.6783, 0.4638], ["Ti", 0.2812, 0.4476, 0.7988], ["O", 0.3001, 0.4938, 0.385], ["Ti", 0.8303, 0.2019, 0.3792], ["O", 0.153, 0.502, 0.8065], ["Ti", 0.0529, 0.6498, 0.698], ["O", 0.6435, 0.1766, 0.3993], ["O", 0.5223, 0.6037, 0.5628], ["Si", 0.9111, 0.7746, 0.3351], ["O", 0.9891, 0.5478, 0.46], ["Ti", 0.6029, 0.4529, 0.7539], ["Si", 0.8501, 0.9734, 0.5292], ["Ti", 0.0658, 0.1918, 0.4381], ["O", 0.4018, 0.0836, 0.4207], ["Ti", 0.6289, 0.082, 0.2709], ["O", 0.7843, 0.2851, 0.6278], ["H", 0.8358, 0.3348, 0.2465], ["H", 0.0139, 0.4951, 0.209], ["H", 0.4151, 0.4395, 0.2556], ["H", 0.2859, 0.5647, 0.1879], ["H", 0.4361, 0.4694, 0.8676], ["H", 0.0703, 0.2053, 0.8996], ["H", 0.4902, 0.1057, 0.9102], ["H", 0.8155, 0.8117, 0.8649]]}, "structure_after_r2scan": {"lattice_angstrom": [[11.0, 0.0, 0.0], [-5.5, 9.526, 0.0], [0.0, 0.0, 26.199]], "sites_fractional": [["Mo", 0.1871, 0.7104, 0.0567], ["S", 0.8538, 0.3763, 0.9968], ["S", 0.8537, 0.3769, 0.1162], ["Mo", 0.3537, 0.0425, 0.0566], ["S", 0.021, 0.7101, 0.9967], ["S", 0.0202, 0.7105, 0.1161], ["Mo", 0.1877, 0.21, 0.0565], ["S", 0.8548, 0.8773, 0.9962], ["S", 0.854, 0.8767, 0.1156], ["Mo", 0.3547, 0.5435, 0.0563], ["S", 0.0211, 0.2112, 0.9973], ["S", 0.0201, 0.2092, 0.1161], ["Mo", 0.5208, 0.8767, 0.0562], ["S", 0.187, 0.5433, 0.997], ["S", 0.1858, 0.5425, 0.1153], ["Mo", 0.5208, 0.377, 0.0566], ["S", 0.1882, 0.0437, 0.9967], ["S", 0.1871, 0.043, 0.1161], ["Mo", 0.6881, 0.7103, 0.0557], ["S", 0.3542, 0.3766, 0.9968], ["S", 0.3544, 0.377, 0.1161], ["Mo", 0.854, 0.0433, 0.0561], ["S", 0.5206, 0.7099, 0.9963], ["S", 0.5232, 0.7111, 0.1151], ["Mo", 0.6877, 0.2098, 0.0566], ["S", 0.3528, 0.8751, 0.9973], ["S", 0.3545, 0.8761, 0.1163], ["Mo", 0.8541, 0.5434, 0.0563], ["S", 0.5207, 0.2101, 0.9975], ["S", 0.5207, 0.2097, 0.1162], ["Mo", 0.021, 0.8771, 0.0561], ["S", 0.6874, 0.5427, 0.9965], ["S", 0.6878, 0.5442, 0.1159], ["Mo", 0.0197, 0.376, 0.0566], ["S", 0.6872, 0.0436, 0.9965], ["S", 0.6877, 0.043, 0.1159], ["O", 0.031, 0.878, 0.3729], ["O", 0.3592, 0.6022, 0.2128], ["O", 0.8004, 0.7362, 0.6245], ["O", 0.1079, 0.9818, 0.7884], ["Ti", 0.0038, 0.8177, 0.5962], ["O", 0.8473, 0.9778, 0.686], ["O", 0.6495, 0.308, 0.7683], ["O", 0.0823, 0.6393, 0.3573], ["Ti", 0.369, 0.9628, 0.4935], ["Ti", 0.9149, 0.2511, 0.5974], ["Ti", 0.8922, 0.7195, 0.7899], ["O", 0.8684, 0.0763, 0.5745], ["Si", 0.1093, 0.3738, 0.6884], ["Ti", 0.9174, 0.5201, 0.3935], ["O", 0.9751, 0.1645, 0.3762], ["O", 0.0281, 0.692, 0.5533], ["O", 0.657, 0.249, 0.503], ["O", 0.5839, 0.5822, 0.708], ["O", 0.4008, 0.6429, 0.7722], ["O", 0.2883, 0.1541, 0.7042], ["O", 0.8089, 0.8284, 0.3217], ["O", 0.26, 0.4307, 0.7166], ["O", 0.5583, 0.013, 0.8123], ["O", 0.8704, 0.8339, 0.543], ["O", 0.2443, 0.6665, 0.4293], ["Ti", 0.3932, 0.7509, 0.2514], ["Ti", 0.6528, 0.5448, 0.423], ["O", 0.0207, 0.0951, 0.8932], ["O", 0.5014, 0.9284, 0.4623], ["O", 0.1827, 0.8572, 0.4658], ["O", 0.9542, 0.0511, 0.4838], ["Ti", 0.7256, 0.4069, 0.6392], ["Ti", 0.4406, 0.6213, 0.7018], ["O", 0.5257, 0.726, 0.2938], ["O", 0.9036, 0.8367, 0.8479], ["O", 0.3451, 0.5743, 0.6355], ["Si", 0.4112, 0.9835, 0.8375], ["O", 0.9727, 0.7266, 0.2863], ["Si", 0.5851, 0.8399, 0.464], ["O", 0.3061, 0.8333, 0.5409], ["Ti", 0.487, 0.0065, 0.3721], ["Ti", 0.2953, 0.5378, 0.4518], ["O", 0.4952, 0.0789, 0.3084], ["O", 0.177, 0.3516, 0.4685], ["Si", 0.8659, 0.0901, 0.7292], ["Ti", 0.8453, 0.3561, 0.4883], ["Ti", 0.2694, 0.149, 0.7735], ["O", 0.7558, 0.2318, 0.2407], ["Ti", 0.19, 0.9648, 0.4092], ["O", 0.453, 0.819, 0.3695], ["O", 0.474, 0.0706, 0.7028], ["O", 0.242, 0.725, 0.7191], ["O", 0.4253, 0.3627, 0.778], ["O", 0.9435, 0.3667, 0.5439], ["Ti", 0.2959, 0.159, 0.5669], ["O", 0.6927, 0.887, 0.4152], ["O", 0.0176, 0.6618, 0.7696], ["O", 0.5358, 0.9225, 0.2301], ["Ti", 0.5574, 0.2495, 0.4477], ["O", 0.7423, 0.1267, 0.7258], ["O", 0.1867, 0.1217, 0.424], ["O", 0.0665, 0.7803, 0.6533], ["Ti", 0.656, 0.8262, 0.3484], ["O", 0.3582, 0.4745, 0.861], ["O", 0.8401, 0.5311, 0.6816], ["O", 0.8839, 0.3667, 0.3559], ["O", 0.3869, 0.1348, 0.5112], ["O", 0.4974, 0.3778, 0.4361], ["O", 0.3843, 0.0955, 0.8046], ["Ti", 0.4117, 0.5531, 0.3312], ["O", 0.5792, 0.627, 0.3714], ["Ti", 0.0915, 0.6537, 0.2808], ["O", 0.6998, 0.0283, 0.3294], ["O", 0.1665, 0.2278, 0.8056], ["O", 0.6822, 0.8898, 0.5143], ["O", 0.7099, 0.6248, 0.4821], ["O", 0.1295, 0.9995, 0.5791], ["O", 0.0883, 0.3264, 0.6277], ["O", 0.8772, 0.2412, 0.4488], ["Ti", 0.74, 0.7852, 0.6823], ["O", 0.7368, 0.4183, 0.4292], ["Ti", 0.2522, 0.6808, 0.7835], ["O", 0.2346, 0.77, 0.2414], ["O", 0.8514, 0.7778, 0.7346], ["O", 0.9951, 0.4905, 0.2444], ["Ti", 0.3338, 0.509, 0.5748], ["O", 0.4196, 0.0209, 0.8978], ["Ti", 0.1476, 0.6814, 0.5106], ["O", 0.0491, 0.4808, 0.6896], ["Ti", 0.7027, 0.6402, 0.5558], ["O", 0.825, 0.6229, 0.3717], ["O", 0.5732, 0.7916, 0.681], ["O", 0.2373, 0.5711, 0.5255], ["Si", 0.4265, 0.1708, 0.6756], ["O", 0.2766, 0.8812, 0.3634], ["O", 0.5573, 0.3362, 0.6793], ["O", 0.8703, 0.0394, 0.7873], ["Si", 0.2678, 0.7261, 0.3696], ["O", 0.3856, 0.4082, 0.2924], ["O", 0.7228, 0.568, 0.7994], ["Ti", 0.5986, 0.1282, 0.7561], ["O", 0.3026, 0.326, 0.5698], ["Ti", 0.0082, 0.0452, 0.8257], ["O", 0.2939, 0.8207, 0.8302], ["O", 0.405, 0.1462, 0.615], ["O", 0.0108, 0.2325, 0.7196], ["O", 0.7141, 0.4904, 0.5783], ["O", 0.2704, 0.6437, 0.3139], ["O", 0.481, 0.6701, 0.464], ["Ti", 0.2766, 0.434, 0.798], ["O", 0.2993, 0.4842, 0.3852], ["Ti", 0.8273, 0.1917, 0.3798], ["O", 0.154, 0.495, 0.8057], ["Ti", 0.048, 0.644, 0.7011], ["O", 0.6405, 0.1638, 0.4011], ["O", 0.5257, 0.6, 0.563], ["Si", 0.9107, 0.7666, 0.3356], ["O", 0.9861, 0.5406, 0.4602], ["Ti", 0.5992, 0.4396, 0.7526], ["Si", 0.8478, 0.9661, 0.5295], ["Ti", 0.0645, 0.1839, 0.4384], ["O", 0.3996, 0.0768, 0.4202], ["Ti", 0.6297, 0.074, 0.2709], ["O", 0.7831, 0.2779, 0.6289], ["H", 0.8335, 0.3276, 0.2461], ["H", 0.0167, 0.4856, 0.2089], ["H", 0.4135, 0.4225, 0.2569], ["H", 0.2845, 0.5601, 0.1875], ["H", 0.4386, 0.4634, 0.8667], ["H", 0.0773, 0.1926, 0.9025], ["H", 0.4779, 0.1179, 0.9071], ["H", 0.8276, 0.8064, 0.872]]}, "definitions": "The barrier for holes is the channel's valence edge less the insulator's, and that for electrons is the insulator's conduction edge less the channel's. By our own rule, the glass's valence edge passes over one filled level for every 20 anions, which in oxides usually puts it 0.2 to 0.7 eV under the highest, and with nitrogen can put it further. Its conduction edge passes over up to as many empty levels that are spread over fewer than ten atoms.", "run_times": ["r²SCAN and HSE06 on the channel in our DFT code, 2 runs (3 to 12 atoms): 8 to 30 s each on 16 vCPUs (AMD EPYC, Intel Xeon).", "melt, quench and vibrations of the glass with PET-MAD, 6 runs (105 atoms): 2,420 to 3,205 s each on 4 vCPUs (AMD EPYC).", "r²SCAN relaxation of the glass in our DFT code, 6 runs (105 atoms): 201 to 1,240 s each on 16 vCPUs (AMD EPYC, Intel Xeon).", "levels of the glass in our DFT code, once with HSE06 and twice with dielectric-dependent PBE0, 6 runs (105 atoms): 332 to 901 s each on 16 vCPUs (AMD EPYC, Intel Xeon).", "melt and quench of the film with PET-MAD, 16 runs (132 atoms): 990 to 1,675 s each on 4 vCPUs (AMD EPYC, Intel Xeon).", "relaxation of the sheet on the film with PET-MAD and D3, 16 runs (168 atoms): 290 to 605 s each on 4 vCPUs (AMD EPYC, Intel Xeon).", "r²SCAN+rVV10 relaxation of the stack in our DFT code, 16 runs (168 atoms): 79 to 251 s each on 16 vCPUs (AMD EPYC, Intel Xeon)."]}